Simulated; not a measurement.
{"title": "On amorphous AlOF, BBr₃ hands one Br to one Al atom, and leaves with one of the surface's halogen atoms", "sort": "barrier of a ligand exchange", "process": "A model of a step in thermal atomic layer etching. Materials and reagents are varied systematically, so this pair needn't be a known or workable etch.", "equation": "F* + BBr₃ → Br* + BFBr₂", "notation": "A star marks what is bound to the surface. Each gas is the one written molecule, though some would condense or form dimers, as those of Al and Ga do strongly.", "surface": "amorphous AlOF. The reacting atom is one of the top Al atoms, chosen for its bonds to F. It starts with 4 F and 2 O as neighbours, of which 1 F is terminal. Only paths that hand the ligand to that atom were searched. A deeper search found a form 0.21 eV lower in r²SCAN+rVV10, from which no path was sought.", "series": [{"series": "On fluorides and fluorinated surfaces, BBr₃ hands one Br to a metal atom, and leaves with one of the surface's halogen atoms", "what_changes": "the surface", "here": "amorphous AlOF"}, {"series": "On amorphous AlOF, a reagent hands one Br to one Al atom, and leaves with one of the surface's halogen atoms", "what_changes": "the reagent", "here": "BBr₃"}, {"series": "On amorphous AlOF, BL₃ hands one L to one Al atom, and leaves with one of the surface's halogen atoms", "what_changes": "the ligand L", "here": "Br"}], "method": {"slab": "The slab is the lowest of 16 melts that were quenched within about 25 ps by the learned potential PET-MAD with D3(BJ). Both its sides were relaxed in r²SCAN+rVV10 before its lowest atoms were held. For this record DFT relaxed all but the 50 held atoms of the slab's 108 (Al₃₆O₃₆F₃₆), in a periodic cell of 11.80 by 11.80 Å at 90° (1.39 nm²) that is 25 Å high.", "dft": "Plane-wave PAW DFT, with a cutoff of 570 eV (around which the plane waves fade out), the Γ point alone, Gaussian smearing of 0.02 eV and a dipole correction. Each gas is one molecule in a box, at the same cutoff. Structures were converged on r²SCAN+rVV10's own forces, to 0.03 eV/Å unless a doubt says otherwise, by our optimiser, in which a learned potential only chooses the next point. Each energy is then a single point with a search for lower electronic states, magnetic ones included. The values in HSE06-D3(BJ), rev-vdW-DF2, RPBE and ωB97M-V are such single points on r²SCAN+rVV10's structures, and not those methods' own minima or saddles. RPBE has no dispersion term, so can put a state that dispersion binds, as it does a large adsorbed molecule, far too high.", "search": "Paths were searched with the potential PET-MAD (PET-MAD-S 1.6, learned from r²SCAN without spin), with D3(BJ) added. From 45 choices of reacting atoms it relaxed 204 poses with the bonds half made, tried to climb from 34 of them to saddles, and drove the bonds from 20 other starts, and found 21 paths, repeats included. The choices were of these sorts: B goes to a terminal F of the same Al atom; B goes to a bridging F of the same Al atom; B goes to a terminal F that isn't bonded to that Al atom; B goes to a bridging F that isn't bonded to that Al atom. 5 of the lowest paths were then tried in the DFT run that gave the path that was first chosen. Each saddle has a negative curvature in DFT, and was followed down on both sides. A lower path, or another reaction altogether, may exist. Any barrier between the gas and the path's start wasn't searched for in DFT. Where a path's products lie above its saddle, it was ranked mostly by their energy in the potential. The potential also searched for deeper bound states, from about 30 starts in which the ligand had already passed. In r²SCAN+rVV10, none had a rise to the products over 0.1 eV above the path's largest. DFT relaxed the adsorbed complex from a given start, which was adapted from a like gas's structure on this face.", "zero_point_terms": "They are harmonic, from the vibrations of 12 atoms at and around the reacting bonds, with all the others held.", "warnings": "The optimiser's points go through the program's interface for dynamics, which can warn of a trajectory's energy whenever the search jumps to an unrelated structure. A real change of electronic state at a given structure shows against its single point, and is then listed as a doubt."}, "known_errors": ["This sort missed our check against the temperatures at which chlorosilanes begin to exchange Cl for F on fluoride powders, which tests only an order. Over 14 cases, the path's highest point over the free reagent in r²SCAN+rVV10 put 16 of 22 like pairs (73%) in the measured order, where the mark was 75% and chance gives 50%. No other reagent or sort of surface was tested. Si(CH₃)₄, which doesn't react, lay above SiCl₄ on 5 of the 5 fluorides that have both values, where the mark was 5 of 6. No single step's measured barrier was found.", "A search with twice the effort and another seed led DFT to a highest saddle or a product over 0.1 eV lower in 8 of 28 repeated cases (by up to 1.19 eV), and to another sort of outcome in 3. On bare oxides alone, it found a lower one in 4 of 7. A finer k-mesh changed 14 cases' energies by 0.003 eV on average (0.4% of their mean size), and by at most 0.01.", "Molecules and crystals passed our check of the changes between like cases, against measured or tabulated enthalpies, which include the vibrations that these energies lack. r²SCAN+rVV10's mean errors, with their shares of the enthalpies' mean size, were 0.17 eV (5%) for 19 sublimations of halides, 0.10 eV (9%) for 13 gaseous dimers and adducts, 0.31 eV (33%) for 9 gas reactions that each exchange two to four F for Cl (half of it from InF₃ alone) and 0.33 eV (35%) for 4 reactions that form gaseous acetylacetonates. In the first two groups its values mostly lie above the enthalpies. On r²SCAN+rVV10's structures the four shares were 4, 8, 50 and 52% in HSE06-D3(BJ); 11, 10, 39 and 46% in rev-vdW-DF2; 43, 42, 41 and 53% in RPBE; 4, 5, 35 and 24% in ωB97M-V.", "Energies are electronic ones, extrapolated to no smearing, with no zero-point, thermal or entropy terms and no spin–orbit coupling. They hold for this slab and coverage, and the slab's size wasn't varied for this case."], "doubts": ["An amorphous surface has many unlike sites, and this is one site of one small model.", "Some of these results are doubtful; see the notes after them."], "reacting_bonds": {"site_and_mechanism": "B goes to a bridging F of the same Al atom", "bonds_to_form": ["Br112–Al1", "B109–F57"], "bonds_to_break": ["B109–Br112"], "bonds_free_to_break_or_stay": ["F57–Al1"]}, "outcome": "Two saddles were found on the path. ", "values": [{"quantity": "barrier", "definition": "The energy of saddle 1 less that of the adsorbed complex. It's the path's largest rise from a minimum to a later saddle. The path itself starts 0.67 eV above the latter, and no barrier between those two was calculated. Each method takes its own largest such value, among the sound states that it calculated, so in RPBE it's from the adsorbed complex to saddle 2.", "eV": {"r²SCAN+rVV10": 0.95, "HSE06-D3(BJ)": 0.98, "rev-vdW-DF2": 0.9, "RPBE": 0.84, "ωB97M-V": 0.92}, "agreement": "The slab's 4 methods with dispersion span 0.08 eV, or 8% of r²SCAN+rVV10's value.", "zero_point_term_to_add_eV": {"r²SCAN+rVV10": -0.03}}, {"quantity": "saddle's energy from the gas", "definition": "The energy of saddle 1 less that of the reactants apart. It's negative where the saddle lies below the gas's level. Each method takes its own largest such value, among the sound states that it calculated, so in RPBE it's from the reactants apart to saddle 2.", "eV": {"r²SCAN+rVV10": -0.19, "HSE06-D3(BJ)": -0.26, "rev-vdW-DF2": -0.02, "RPBE": 1.03, "ωB97M-V": -0.27}, "agreement": "The slab's 4 methods with dispersion agree on the sign, and span 0.25 eV, or 132% of r²SCAN+rVV10's value. RPBE, without dispersion, has the opposite sign to r²SCAN+rVV10.", "zero_point_term_to_add_eV": {"r²SCAN+rVV10": 0.0}}, {"quantity": "reverse barrier", "definition": "The energy of saddle 1 less that of the path's end. It's the largest such rise on the way back from the path's end. Each method takes its own largest such value, among the sound states that it calculated, so in RPBE it's from the path's end to saddle 2.", "eV": {"r²SCAN+rVV10": 0.81, "HSE06-D3(BJ)": 0.82, "rev-vdW-DF2": 0.78, "RPBE": 0.96, "ωB97M-V": 0.81}, "agreement": "The slab's 4 methods with dispersion span 0.04 eV, or 5% of r²SCAN+rVV10's value.", "zero_point_term_to_add_eV": {"r²SCAN+rVV10": -0.02}}, {"quantity": "largest rise", "definition": "Each method's own largest rise from one state to a later one, between the reactants and the products, among the states that it calculated. In r²SCAN+rVV10 it's from the adsorbed complex to saddle 1.", "eV": {"r²SCAN+rVV10": 0.95, "HSE06-D3(BJ)": 0.98, "rev-vdW-DF2": 0.9, "RPBE": 1.03, "ωB97M-V": 0.92}, "agreement": "The slab's 4 methods with dispersion span 0.08 eV, or 8% of r²SCAN+rVV10's value.", "zero_point_term_to_add_eV": {"r²SCAN+rVV10": -0.03}}, {"quantity": "adsorption energy", "definition": "The energy of the adsorbed complex less that of the reactants apart. It's negative where the gas binds. That state is a chemically bound adduct, with B109–O104 formed. The whole face wasn't searched.", "eV": {"r²SCAN+rVV10": -1.14, "HSE06-D3(BJ)": -1.24, "rev-vdW-DF2": -0.92, "RPBE": 0.19, "ωB97M-V": -1.19}, "agreement": "The slab's 4 methods with dispersion agree on the sign, and span 0.32 eV, or 28% of r²SCAN+rVV10's value. RPBE, without dispersion, has the opposite sign to r²SCAN+rVV10.", "zero_point_term_to_add_eV": {"r²SCAN+rVV10": 0.03}}, {"quantity": "reaction energy", "definition": "The energy of the products apart less that of the reactants apart. It's negative where the step releases energy. The surface after was relaxed from this path's end, and may not be in its lowest form.", "eV": {"r²SCAN+rVV10": -0.33, "HSE06-D3(BJ)": -0.44, "rev-vdW-DF2": -0.28, "RPBE": -0.13, "ωB97M-V": -0.41}, "agreement": "The slab's 4 methods with dispersion agree on the sign, and span 0.16 eV, or 48% of r²SCAN+rVV10's value. RPBE, without dispersion, has the same sign as r²SCAN+rVV10.", "zero_point_term_to_add_eV": {"r²SCAN+rVV10": 0.01}}, {"quantity": "reaction energy before anything leaves", "definition": "The energy of the path's end less that of the reactants apart.", "eV": {"r²SCAN+rVV10": -1.0, "HSE06-D3(BJ)": -1.08, "rev-vdW-DF2": -0.8, "RPBE": 0.07, "ωB97M-V": -1.08}, "agreement": "The slab's 4 methods with dispersion agree on the sign, and span 0.28 eV, or 28% of r²SCAN+rVV10's value. RPBE, without dispersion, has the opposite sign to r²SCAN+rVV10.", "zero_point_term_to_add_eV": {"r²SCAN+rVV10": 0.02}}, {"quantity": "desorption energy of what leaves", "definition": "The energy of the products apart less that of the path's end. It includes the surface's relaxation afterwards, and no barrier to it was searched for.", "eV": {"r²SCAN+rVV10": 0.67, "HSE06-D3(BJ)": 0.65, "rev-vdW-DF2": 0.51, "RPBE": -0.2, "ωB97M-V": 0.67}, "agreement": "The slab's 4 methods with dispersion agree on the sign, and span 0.16 eV, or 24% of r²SCAN+rVV10's value. RPBE, without dispersion, has the opposite sign to r²SCAN+rVV10.", "zero_point_term_to_add_eV": {"r²SCAN+rVV10": -0.01}}, {"quantity": "reaction energy once the surface has settled", "definition": "The same equation's energy, with the surface after in the lowest form that a separate search found for the ligand on that atom. It was relaxed by DFT, at a cutoff of 570 eV throughout, and no path to it was calculated. This record's doubts don't cover that form. It counts from the lower form of the starting surface, and not from the path's own. In that form, 1 of the surface's own O has changed site. That state's energy includes this, on which the methods can differ much. Any moves count from a rebuilt surface, 0.21 eV below the prepared one in r²SCAN+rVV10, in which the Al atom has 4 F and 2 O as neighbours. An O and an F have also traded sites about 5 Å from that atom, which gives 0.05 eV of that gain.", "eV": {"r²SCAN+rVV10": -0.42, "rev-vdW-DF2": -0.31, "RPBE": -0.17, "HSE06-D3(BJ)": -0.5, "ωB97M-V": -0.45}, "agreement": "The slab's 4 methods with dispersion agree on the sign, and span 0.19 eV, or 45% of r²SCAN+rVV10's value. RPBE, without dispersion, has the same sign as r²SCAN+rVV10."}], "rate_constants": {"about": "log₁₀ of rates in s⁻¹ over one saddle at one site, by harmonic transition-state theory. Each takes its method's energies, and r²SCAN+rVV10's quantum vibrations of the atoms that the zero-point terms cover, with those under 50 cm⁻¹ raised to that. The spread is that of the methods with dispersion. It isn't the whole error, since tunnelling, other paths, anharmonic motion and the other atoms' entropy are left out. None is given where a barrier is too low for the theory, or from a molecule that the method binds by under 3kT. They haven't been checked against measurements, and aren't rates of growth or etching.", "tables": [{"of": "From the gas over saddle 1. It's for a free site and an ideal gas at 1 Torr, and holds while adsorbed molecules mostly desorb again. None is given where they would mostly fill the site. In RPBE another of the path's rises is larger, so there the step can be slower than this.", "rates": [{"celsius": 150, "log10_per_second": {"r²SCAN+rVV10": null, "HSE06-D3(BJ)": null, "rev-vdW-DF2": 0.0, "RPBE": -10.7, "ωB97M-V": null}}, {"celsius": 250, "log10_per_second": {"r²SCAN+rVV10": 1.7, "HSE06-D3(BJ)": 2.5, "rev-vdW-DF2": 0.1, "RPBE": -8.6, "ωB97M-V": 2.6}, "spread_in_decades": 2.5}, {"celsius": 350, "log10_per_second": {"r²SCAN+rVV10": 1.6, "HSE06-D3(BJ)": 2.2, "rev-vdW-DF2": 0.2, "RPBE": -7.1, "ωB97M-V": 2.3}, "spread_in_decades": 2.1}]}, {"of": "From the adsorbed complex over saddle 1. The molecule can desorb instead, so this doesn't rank gases by how readily they react.", "rates": [{"celsius": 150, "log10_per_second": {"r²SCAN+rVV10": 2.0, "HSE06-D3(BJ)": 1.7, "rev-vdW-DF2": 2.6, "RPBE": null, "ωB97M-V": 2.4}, "spread_in_decades": 0.9}, {"celsius": 250, "log10_per_second": {"r²SCAN+rVV10": 4.1, "HSE06-D3(BJ)": 3.9, "rev-vdW-DF2": 4.6, "RPBE": null, "ωB97M-V": 4.4}, "spread_in_decades": 0.7}, {"celsius": 350, "log10_per_second": {"r²SCAN+rVV10": 5.6, "HSE06-D3(BJ)": 5.4, "rev-vdW-DF2": 6.0, "RPBE": null, "ωB97M-V": 5.8}, "spread_in_decades": 0.6}]}, {"of": "Backwards from the path's end over saddle 1. The molecule can desorb instead, so this doesn't rank gases by how readily they react.", "rates": [{"celsius": 150, "log10_per_second": {"r²SCAN+rVV10": 2.6, "HSE06-D3(BJ)": 2.5, "rev-vdW-DF2": 2.9, "RPBE": null, "ωB97M-V": 2.6}, "spread_in_decades": 0.4}, {"celsius": 250, "log10_per_second": {"r²SCAN+rVV10": 4.4, "HSE06-D3(BJ)": 4.3, "rev-vdW-DF2": 4.7, "RPBE": null, "ωB97M-V": 4.4}, "spread_in_decades": 0.4}, {"celsius": 350, "log10_per_second": {"r²SCAN+rVV10": 5.6, "HSE06-D3(BJ)": 5.5, "rev-vdW-DF2": 5.8, "RPBE": null, "ωB97M-V": 5.6}, "spread_in_decades": 0.3}]}]}, "notes": ["Where two minima follow each other on the path, the saddle between them wasn't located. They can differ in conformation or in bonding.", "No saddle was located between intermediate 2 and the path's end. But a chain of 29 DFT points joins them, in steps of at most 0.45 Å for an atom and 0.15 Å for a bond, and in r²SCAN+rVV10 its top lies at -0.55 eV, against -0.19 eV for saddle 1."], "states": {"about": "All of these are r²SCAN+rVV10's, unless a key names another method. An atom's number is its place in the cell, and a bonded neighbour is any atom within about 1.3 times the sum of the covalent radii, which at a saddle can be a mere contact. Energies count from the surface before the step, with any arriving gas far away. An imaginary wavenumber is from DFT's curvature along a direction that the optimiser's model gave, so its size is a lower limit. Stiff vibrations are the harmonic ones above 1300 cm⁻¹, of the atoms around the reacting bonds alone. A slab's gap and edges are those of the whole thin slab at its k-points, surface states and underside included, so they aren't the material's own. Where a molecule has no bound empty level, its LUMO is a state of its box. The dipole is the whole cell's, and is positive where its positive end is on top.", "in_order": [{"state": "the surface before the step", "is": "a minimum", "lengths_Å": {"F57–Al1": 2.08}, "bonded_neighbours_Å": {"Al1": "F51 1.69, F59 1.93, F38 1.98, F57 2.08, O92 1.82, O83 1.91", "F57": "Al3 1.75, Al1 2.08"}, "bader_charges_e": {"Al1": 2.63, "F57": -0.89}, "gap_eV": {"r²SCAN+rVV10": 4.65, "HSE06-D3(BJ)": 5.74}, "band_edges_from_the_vacuum_eV": {"r²SCAN+rVV10": {"highest_filled": -7.95, "lowest_empty": -3.31}, "HSE06-D3(BJ)": {"highest_filled": -8.81, "lowest_empty": -3.07}}, "dipole_e_Å": -0.02}, {"state": "the arriving gas", "is": "a molecule of BBr₃", "lengths_Å": {"B109–Br112": 1.9}, "bonded_neighbours_Å": {"B109": "Br112 1.90, Br110 1.90, Br111 1.90", "Br112": "B109 1.90"}, "bader_charges_e": {"B109": 1.73, "Br112": -0.58}, "homo_lumo_gap_eV": {"r²SCAN+rVV10": 4.63, "HSE06-D3(BJ)": 5.41}}, {"state": "the adsorbed complex", "is": "a minimum off the path, the lowest that was found with the gas whole, which may lie at another site", "energy_eV": -1.14, "lengths_Å": {"B109–Br112": 1.96, "B109–O104": 1.49, "Br110–Al17": 2.48}, "bonded_neighbours_Å": {"Al17": "O81 1.81, O86 1.81, O91 1.86, O104 1.96, Br110 2.48", "O104": "B109 1.49, Al35 1.90, Al17 1.96, Al3 2.06", "B109": "O104 1.49, Br111 1.95, Br112 1.96, Br110 2.23", "Br110": "B109 2.23, Al17 2.48", "Br112": "B109 1.96"}, "bader_charges_e": {"Al17": 2.56, "O104": -1.74, "B109": 1.79, "Br110": -0.59, "Br112": -0.57, "sum over the atoms from the gas": 0.07}, "gap_eV": {"r²SCAN+rVV10": 4.09, "HSE06-D3(BJ)": 4.88}, "dipole_e_Å": -0.17, "other_bonds_since_the_reactants": "Al17–Br110 and O104–B109 formed"}, {"state": "the path's start", "is": "a minimum", "energy_eV": -0.46, "lengths_Å": {"Br112–Al1": 4.15, "B109–F57": 2.74, "B109–Br112": 1.89, "F57–Al1": 2.06}}, {"state": "saddle 1", "is": "a saddle", "energy_eV": -0.19, "lengths_Å": {"Br112–Al1": 3.38, "B109–F57": 1.66, "B109–Br112": 1.97, "F57–Al1": 2.78}, "angles_deg": {"B109–Br112–Al1": 88, "F57–Al1–Br112": 52, "Br112–B109–F57": 99, "Al1–F57–B109": 117}, "imaginary_wavenumber_per_cm": 19, "bonded_neighbours_Å": {"Al1": "F51 1.73, F38 1.90, F59 1.92, O83 1.82, O92 1.85", "F57": "B109 1.66, Al3 1.74", "B109": "F57 1.66, Br110 1.95, Br112 1.97, Br111 1.98", "Br112": "B109 1.97"}, "bader_charges_e": {"Al1": 2.62, "F57": -0.91, "B109": 1.75, "Br112": -0.55}, "gap_eV": {"r²SCAN+rVV10": 3.61, "HSE06-D3(BJ)": 4.38}, "dipole_e_Å": -0.41}, {"state": "intermediate 1", "is": "a minimum", "energy_eV": -0.33, "lengths_Å": {"Br112–Al1": 2.65, "B109–F57": 1.51, "B109–Br112": 2.06, "F57–Al1": 3.29}, "other_bonds_since_the_reactants": "Al30–F51 formed"}, {"state": "saddle 2", "is": "a saddle", "energy_eV": -0.31, "lengths_Å": {"Br112–Al1": 2.75, "B109–F57": 1.49, "B109–Br112": 2.1, "F57–Al1": 3.47}, "angles_deg": {"B109–Br112–Al1": 105, "F57–Al1–Br112": 50, "Br112–B109–F57": 97, "Al1–F57–B109": 94}, "imaginary_wavenumber_per_cm": 20, "bonded_neighbours_Å": {"Al1": "F51 1.74, F38 1.91, F59 1.98, O83 1.84, O92 1.84, Br112 2.75", "F57": "B109 1.49, Al3 1.93", "B109": "F57 1.49, Br110 1.94, Br111 1.96, Br112 2.10", "Br112": "B109 2.10, Al1 2.75"}, "bader_charges_e": {"Al1": 2.61, "F57": -0.92, "B109": 1.8, "Br112": -0.59}, "gap_eV": {"r²SCAN+rVV10": 4.27, "HSE06-D3(BJ)": 5.05}, "dipole_e_Å": -0.13}, {"state": "intermediate 2", "is": "a minimum", "energy_eV": -0.6, "lengths_Å": {"Br112–Al1": 3.13, "B109–F57": 1.41, "B109–Br112": 2.19, "F57–Al1": 3.59}, "other_bonds_since_the_reactants": "Al3–Br112, Al17–Br110 and Al31–F57 formed, and Al3–F57 parted"}, {"state": "the path's end", "is": "a minimum", "energy_eV": -1.0, "lengths_Å": {"Br112–Al1": 2.78, "B109–F57": 1.37, "B109–Br112": 4.34, "F57–Al1": 5.79}, "bonded_neighbours_Å": {"Al1": "F51 1.71, F38 1.93, F59 1.96, O92 1.84, O83 1.85, Br112 2.78", "F57": "B109 1.37, Al17 2.12", "B109": "F57 1.37, Br111 1.87, Br110 1.88", "Br112": "Al3 2.36, Al1 2.78"}, "bader_charges_e": {"Al1": 2.61, "F57": -0.9, "B109": 2.01, "Br112": -0.79}, "gap_eV": {"r²SCAN+rVV10": 4.7, "HSE06-D3(BJ)": 5.8}, "dipole_e_Å": 0.34, "other_bonds_since_the_reactants": "Al3–Br112 and Al17–F57 formed, and Al3–F57 parted"}, {"state": "the surface after the step", "is": "a minimum", "lengths_Å": {"Br112–Al1": 2.76}, "bonded_neighbours_Å": {"Al1": "F51 1.72, F38 1.92, F59 1.96, O92 1.84, O83 1.85, Br112 2.76", "Br112": "Al3 2.35, Al1 2.76"}, "bader_charges_e": {"Al1": 2.61, "Br112": -0.78}, "gap_eV": {"r²SCAN+rVV10": 4.67, "HSE06-D3(BJ)": 5.76}, "band_edges_from_the_vacuum_eV": {"r²SCAN+rVV10": {"highest_filled": -8.0, "lowest_empty": -3.33}, "HSE06-D3(BJ)": {"highest_filled": -8.85, "lowest_empty": -3.09}}, "dipole_e_Å": -0.06, "other_bonds_since_the_reactants": "Al3–Br112 formed"}, {"state": "the leaving gas", "is": "a molecule of BBr₂F", "lengths_Å": {"B109–F57": 1.31}, "stiff_vibrations_per_cm": [1314], "bonded_neighbours_Å": {"F57": "B109 1.31", "B109": "F57 1.31, Br111 1.90, Br110 1.90"}, "bader_charges_e": {"F57": -0.84, "B109": 2.03}, "homo_lumo_gap_eV": {"r²SCAN+rVV10": 5.66, "HSE06-D3(BJ)": 6.46}}]}, "structures": {"about": "Positions in Å of the reacting groups and the atoms that hold them, with the vacuum along +z. The minima and saddles are r²SCAN+rVV10's. The slab is periodic in its plane, so two bonded atoms may be printed a cell apart.", "the path's start": "Al1 8.32 4.41 13.27; Al3 8.19 7.26 13.66; Al17 9.30 9.72 13.36; F38 10.28 4.73 13.24; F51 8.60 2.91 13.99; F57 8.60 5.89 14.68; F59 6.53 4.72 13.93; O83 7.48 3.70 11.72; O92 8.25 5.95 12.30; B109 10.05 5.92 17.00; Br110 8.71 6.85 17.96; Br111 11.40 6.91 16.07; Br112 10.10 4.03 17.01", "saddle 1": "Al1 8.34 4.26 13.14; Al3 8.18 7.38 13.63; Al17 9.29 9.81 13.30; F38 10.20 4.61 13.24; F51 8.54 2.64 13.72; F57 8.91 6.38 14.85; F59 6.68 4.77 13.97; O83 7.47 3.70 11.65; O92 8.29 5.95 12.39; B109 9.58 6.01 16.33; Br110 8.69 7.20 17.58; Br111 11.49 6.39 15.99; Br112 9.09 4.11 16.44", "saddle 2": "Al1 8.32 4.27 13.20; Al3 8.27 7.38 13.66; Al17 9.26 9.83 13.27; F38 10.21 4.54 13.16; F51 8.51 2.65 13.79; F57 10.00 7.04 14.44; F59 6.49 4.66 13.84; O83 7.50 3.72 11.65; O92 8.31 5.96 12.48; B109 10.17 6.46 15.80; Br110 10.01 7.83 17.16; Br111 11.81 5.38 15.86; Br112 8.47 5.22 15.77", "the path's end": "Al1 8.34 4.32 13.20; Al3 8.19 7.33 13.71; Al17 9.42 9.74 13.50; F38 10.24 4.56 13.08; F51 8.54 2.77 13.90; F57 10.71 9.24 15.11; F59 6.56 4.72 13.92; O83 7.49 3.70 11.68; O92 8.26 5.96 12.39; B109 10.97 9.62 16.40; Br110 10.10 11.17 17.01; Br111 12.08 8.49 17.39; Br112 8.98 5.90 15.40"}, "notes_on_the_results": {"doubts": ["The path's start lies 0.67 eV above the adsorbed complex. No path up to it was converged, so a higher saddle may lie there.", "The barrier counts from a state in which one of the gas's ligands is also bonded to another metal atom than the reacting one, and so includes its release from there.", "In the adsorbed complex, from which the barrier counts, the gas is bonded to Al17 and O104 and not to the reacting site. In r²SCAN+rVV10 0.67 eV of that value is its move from there to the path's start."]}, "run_times": ["search for a molecule's low forms with the learned potential OrbMol-v2, 2 runs (4 atoms): 11 to 13 s each on 8 vCPUs (AMD EPYC).", "search for the step's paths with the learned potential PET-MAD and D3(BJ) (112 atoms): 8,726 s on 16 vCPUs (AMD EPYC).", "r²SCAN+rVV10 relaxation, with the learned potential PET-MAD choosing the steps, 27 runs (108 to 112 atoms): 36 to 259 s each on 16 vCPUs (AMD EPYC, AMD EPYC 9755, Intel Xeon, Intel Xeon 6975P-C).", "r²SCAN+rVV10 single point, with a search for lower electronic states, 38 runs (108 to 112 atoms): 40 to 262 s each on 16 vCPUs (AMD EPYC, AMD EPYC 9755, Intel Xeon, Intel Xeon 6975P-C).", "r²SCAN+rVV10 relaxation of a molecule in the DFT code, with the learned potential PET-MAD choosing the steps, 3 runs (4 atoms): 14 to 41 s each on 8 vCPUs (AMD EPYC).", "r²SCAN+rVV10 single point of a molecule in the DFT code, with a search for lower electronic states, 5 runs (4 atoms): 17 to 60 s each on 8 vCPUs (AMD EPYC).", "r²SCAN+rVV10 search for saddles and their ends in the DFT code, with the learned potential PET-MAD choosing the steps (112 atoms): 5,000 s on 16 vCPUs (Intel Xeon).", "rev-vdW-DF2 single point of a molecule in the DFT code, with a search for lower electronic states, 4 runs (4 atoms): 21 to 47 s each on 8 vCPUs (AMD EPYC, Intel Xeon).", "RPBE single point of a molecule in the DFT code, with a search for lower electronic states, 4 runs (4 atoms): 10 to 20 s each on 8 vCPUs (AMD EPYC, AMD EPYC 9755).", "HSE06-D3(BJ) single point of a molecule in the DFT code, with a search for lower electronic states, 3 runs (4 atoms): 20 to 46 s each on 8 vCPUs (AMD EPYC, Intel Xeon).", "ωB97M-V single point of a molecule in the DFT code, with a search for lower electronic states, 3 runs (4 atoms): 51 to 163 s each on 8 vCPUs (AMD EPYC).", "rev-vdW-DF2 single point, with a search for lower electronic states, 3 runs (108 atoms): 34 to 76 s each on 16 vCPUs (AMD EPYC, AMD EPYC 9755, Intel Xeon).", "RPBE single point, with a search for lower electronic states, 3 runs (108 atoms): 20 to 40 s each on 16 vCPUs (AMD EPYC, AMD EPYC 9755).", "HSE06-D3(BJ) single point, with a search for lower electronic states (108 atoms): 215 s on 16 vCPUs (Intel Xeon).", "ωB97M-V single point, with a search for lower electronic states (108 atoms): 894 s on 16 vCPUs (Intel Xeon).", "rev-vdW-DF2 single points on 6 structures in the DFT code, with a search for lower electronic states (112 atoms): 189 s on 16 vCPUs (AMD EPYC).", "RPBE single points on 6 structures in the DFT code, with a search for lower electronic states (112 atoms): 149 s on 16 vCPUs (AMD EPYC).", "HSE06-D3(BJ) single points on 6 structures in the DFT code, with a search for lower electronic states (112 atoms): 80 s on one H100.", "ωB97M-V single points on 6 structures in the DFT code, with a search for lower electronic states (112 atoms): 163 s on one H100.", "r²SCAN+rVV10 force constants by finite differences in the DFT code, 13 runs (108 to 112 atoms): 352 to 1,369 s each on 16 vCPUs (AMD EPYC, AMD EPYC 9755, Intel Xeon).", "r²SCAN+rVV10 force constants by finite differences in the DFT code, 2 runs (4 atoms): 69 to 142 s each on 8 vCPUs (AMD EPYC).", "search for bound states with the learned potential PET-MAD and D3(BJ), 2 runs (112 atoms): 255 to 437 s each on 16 vCPUs (AMD EPYC 9755, Intel Xeon).", "r²SCAN+rVV10 search for a saddle and its ends in the DFT code, with the learned potential PET-MAD choosing the steps, 3 runs (112 atoms): 240 to 1,145 s each on 16 vCPUs (AMD EPYC 9755, Intel Xeon 6975P-C).", "r²SCAN+rVV10 chain of points between two minima in the DFT code, with the learned potential PET-MAD choosing the steps, 2 runs (112 atoms): 950 to 1,259 s each on 16 vCPUs (AMD EPYC 9755).", "rev-vdW-DF2 single points on 5 structures in the DFT code, with a search for lower electronic states (112 atoms): 293 s on 16 vCPUs (AMD EPYC 9755).", "RPBE single points on 5 structures in the DFT code, with a search for lower electronic states (112 atoms): 200 s on 16 vCPUs (Intel Xeon 6975P-C).", "HSE06-D3(BJ) single points on 5 structures in the DFT code, with a search for lower electronic states (112 atoms): 62 s on one H100.", "ωB97M-V single points on 5 structures in the DFT code, with a search for lower electronic states (112 atoms): 113 s on one H100.", "search for low forms with the learned potential PET-MAD and D3(BJ), 5 runs (104 to 108 atoms): 683 to 4,035 s each on 16 vCPUs (AMD EPYC, Intel Xeon).", "search for low forms with the learned potential PET-MAD and D3(BJ) (108 atoms): 3,454 s on 32 vCPUs (AMD EPYC).", "HSE06-D3(BJ) single point, with a search for lower electronic states, 2 runs (108 atoms): 13 to 15 s each on one H100.", "ωB97M-V single point, with a search for lower electronic states, 2 runs (108 atoms): 28 to 32 s each on one H100.", "r²SCAN+rVV10 relaxation of a molecule in the DFT code, with the learned potential OrbMol-v2 choosing the steps, 2 runs (4 atoms): 14 to 15 s each on 16 vCPUs (AMD EPYC).", "HSE06-D3(BJ) single point of a molecule in the DFT code, with a search for lower electronic states (4 atoms): 11 s on one H200.", "ωB97M-V single point of a molecule in the DFT code, with a search for lower electronic states (4 atoms): 12 s on one H200."]}